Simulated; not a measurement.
{"formula": "CdIn2Te4", "space_group": "I-4", "property": "relaxed structure and ground state", "method": {"name": "SCAN", "program": "VASP 6.6.1", "in_general": "The crystal is relaxed with density functional theory in VASP, a plane-wave PAW code, using SCAN, a meta-GGA functional, with spin. DFT starts from a learned potential's guess (PET-MAD or PET-OMat) where that lies near the starting structure, and from the starting structure too where the guess goes far. A few collinear magnetic orders are tried wherever a moment survives, and the relaxation keeps the starting symmetry unless such an order lowers it. All this is at 0 K, for perfectly ordered crystals, without zero-point energy, spin–orbit coupling, a Hubbard U or long-range dispersion forces. VASP gives the energies, forces and stresses, and our own optimiser moves the atoms and the cell, with the stress corrected for the finite cutoff.", "caveats": ["Spin–orbit coupling, which is left out, may narrow this gap. In our tests on 257 tellurides, pooled over methods from PBE and r²SCAN to hybrids and G₀W₀, it took 0.2 eV off the gap in the median, and up to 0.6."]}, "values": {"volume_Å3_per_atom": 35.85, "density_g_per_cm3": 5.64, "formation_energy_eV_per_atom": -0.428, "band_gap_eV": 1.16, "least_direct_gap_eV": 1.16, "magnetic_order": "none"}, "structure": {"cell": {"a": 6.326, "c": 12.54}, "sites": [["Cd", "2a", 0, 0, 0], ["In", "2b", 0, 0, 0.5], ["In", "2c", 0, 0.5, 0.25], ["Te", "8g", 0.2264, 0.2702, 0.6364]], "relaxed_in": "SCAN", "starting_structure": "a measured one from the Crystallography Open Database", "before_relaxation": {"space_group": "I-4", "cell": {"a": 6.205, "c": 12.401}, "sites": [["Cd", "2a", 0, 0, 0], ["In", "2b", 0, 0, 0.5], ["In", "2c", 0, 0.5, 0.25], ["Te", "8g", 0.24, 0.26, 0.63]]}}, "measured": ["Measured at an unlisted temperature: a = 6.205 Å and c = 12.401 Å (Hahn et al., Zeitschrift für anorganische und allgemeine Chemie 279, 241, 1955; COD 1537379). The relaxed volume is 5.1% larger. In the measured cell, the relaxed fractional coordinates put every atom within 0.14 Å of its measured place."], "notes_on_the_results": {"notes": ["Relaxed CdIn₂Te₄: space group I-4, 7 atoms in the primitive cell, 35.85 Å³ per atom, 5.64 g/cm³", "Neighbours: Cd has 4 Te at 2.83 Å [CdTe₄ tetrahedron]. In1 has 4 Te at 2.81 Å [InTe₄ tetrahedron, angles 105 to 112°]. In2 has 4 Te at 2.82 Å [InTe₄ tetrahedron, angles 105 to 119°]. Te has 2 In at 2.81 and 2.82 Å and 1 Cd at 2.83 Å.", "Formation energy: −0.428 eV per atom, from hcp Cd (space group P6_3/mmc), tetragonal In (space group I4/mmm) and trigonal Te (space group P3_121).", "Magnetism: no moments survive from a start with parallel spins.", "Band gap (SCAN): 1.16 eV, direct, at Γ. Spin–orbit coupling, which is left out, may narrow this gap. In our tests on 257 tellurides, pooled over methods from PBE and r²SCAN to hybrids and G₀W₀, it took 0.2 eV off the gap in the median, and up to 0.6."]}, "run_times": {"this_calculation": ["VASP, SCAN single point (7 atoms, 16 k-points, spin-polarised, light settings): 2.1 min on 4 vCPUs (AMD EPYC).", "The learned potential PET-OMat, finite-difference Hessian to precondition DFT's relaxation, 2 runs (7 atoms): 6 to 10 s each on 4 vCPUs (AMD EPYC).", "VASP, SCAN relaxation (7 atoms, 16 k-points, 3 steps): 4.5 min on 4 vCPUs (AMD EPYC).", "VASP, SCAN relaxation (7 atoms, 75 k-points, 3 steps): 3.6 min on 16 vCPUs (Intel Xeon).", "VASP, SCAN single point with band energies (7 atoms, 36 k-points, bands at 92 k-points): 11 min on 4 vCPUs (AMD EPYC).", "Together these used 2.1 vCPU-hours."]}}